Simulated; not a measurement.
{"formula": "Mg2AgIn2", "space_group": "Amm2", "property": "orbital make-up of the electronic states", "method": {"name": "r²SCAN, with Löwdin's projections of the states", "program": "our DFT code", "known_error": "In our tests on 61 crystals, our DFT code and VASP agreed within 0.05 eV on a centre and 1 point on a share nine times in ten, but another choice of orbitals often changes a share by 10 to 60% of itself, and typically moves a centre by 0.1 eV, or by 0.3 for an early metal's d and 0.7 for a metal's p."}, "notes": ["Our DFT code projects the states on free atoms' orbitals, made orthogonal by Löwdin's method, and our own script averages over energy, so counts and shares are approximate.", "A shell's centre is the mean energy of the middle 80% of its filled states, over all its element's atoms, and its marks are the means around their 10% and 90% points. Its count includes its share of the bonds, so a formally empty shell has one too.", "Energies are from the Fermi level, and states are counted down to −12 eV, or −17 for In 5s and In 5p. A shell may have gaps between its marks, so its centre is a mean and needn't be a level. Weight in a distant band can pull a mark far out, and the centre too.", "Densities of states are of both spins, and are converged to about 5%, except beside narrow peaks and in dips. Those at the Fermi level are averaged over about 0.1 eV, so beside a steep edge they take in its tail.", "The rest of the states lies in shells that aren't named, such as most elements' outer s, or in no orbital, as between the atoms. Most metals' empty p shells aren't projected on, so their neighbours' counts and shares take in part of that weight.", "These states are calculated without spin–orbit coupling, which would split In 5p."], "values": {"filled_shells": {"Ag 4d": {"electrons_per_atom": 9.8, "centre_eV": -5.37, "lower_mark_eV": -5.9, "upper_mark_eV": -4.5}, "In 5s": {"electrons_per_atom": 1.4, "centre_eV": -5.6, "lower_mark_eV": -8.5, "upper_mark_eV": -1.3}, "In 5p": {"electrons_per_atom": 2.8, "centre_eV": -3.07, "lower_mark_eV": -6.7, "upper_mark_eV": -0.6}}, "states_at_the_fermi_level_per_eV_per_atom": 0.34, "mean_states_per_eV_per_atom_in_ranges_from_the_fermi_level": {"−1.5 to 0 eV": 0.34, "−0.3 to 0 eV": 0.35, "0 to 0.3 eV": 0.34, "0 to 1.5 eV": 0.37}, "shares_at_the_fermi_level_percent": {"In 5p": 55, "In 5s": 12, "Ag 4d": 3, "the rest": 30}, "states_at_the_fermi_level_per_eV_per_atom_of_its_element": {"Ag 4d": 0.043, "In 5s": 0.1, "In 5p": 0.48}}, "structure": {"cell": {"a": 3.186, "b": 4.596, "c": 14.836}, "sites": [["Mg", "2a", 0, 0, 0], ["Mg", "2a", 0, 0, 0.2234], ["Ag", "2b", 0.5, 0, 0.4184], ["In", "2b", 0.5, 0, 0.6081], ["In", "2b", 0.5, 0, 0.8138]], "relaxed_in": "r²SCAN", "starting_structure": "a calculated one from the Alexandria database"}, "ground_state": {"method": "r²SCAN", "program": "our DFT code", "energy_above_hull_meV_per_atom": 49, "magnetic_order": "none"}, "notes_on_the_results": {"notes": ["Within 1.5 eV of the Fermi level the density of states, per eV and atom and averaged over about 0.1 eV, is highest (0.40) at +0.90 eV. Within 1.5 eV of the Fermi level it is lowest (0.31) at −0.55 eV."]}, "run_times": {"this_property": ["Our DFT code, r²SCAN single point with density of states (5 atoms, 704 k-points, 4,725-point k-mesh for the density of states): 32 s on 16 vCPUs (AMD EPYC)."]}}